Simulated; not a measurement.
{"what": "Modifying a surface, as before an etch: added Cl, on bare Ti(0001)", "coverage": "3 Cl atoms in the cell, which is 3.4 per nm², or 1/4 for each (1×1) cell of the unreconstructed face", "series": "The coverage changes, through 1, 3, 4, 6, 9, 12 and 18 in the cell.", "method": "Plane-wave PAW DFT in our DFT code, with a smooth cutoff centred on 570 eV, a shifted 4×4 mesh, a dipole correction, and Gaussian smearing of 0.2 eV, extrapolated to zero. Slabs and gases were relaxed in r²SCAN+rVV10. RPBE and rev-vdW-DF2 are single points on the r²SCAN+rVV10 structures and lattice, and of those only rev-vdW-DF2 has dispersion. The cell keeps the untreated lattice, so a modified layer can be strained. Energies have no zero-point, thermal or spin–orbit terms, and none is a barrier. Each slab's energy had a search for lower electronic states, spin-polarised ones included. Each gas is the lowest of a few shapes, in each functional's own lowest spin, which needn't be the measured ground state.", "starting_surface": "Ti₆₀, over 89.1 Å². The slab was cut from the bulk crystal, with 5 atomic layers. The lowest 2 are held at the bulk's places.", "search": "Basin hopping with short anneals, on the learned potentials PET-MAD-XS and PET-MAD-S (1.6), which have no spin, tried 8,778 structures, with the added atoms on the surface, in its bonds and beneath it. The surface's own atoms could move, but none was added or lost. A structure didn't count if a molecule had come off, if two like added atoms had bonded, if one lay among the held atoms, or if it stood over 6 Å above the starting top. DFT calculated 17 of them, among them 1 with the fcc and hcp hollows swapped, and relaxed 11, with PET-MAD-S choosing the optimiser's steps. The lowest in this cell needn't be the real surface's form, nor one that it can reach.", "known_errors": "This kind's check against measurements passed for structures, and missed for energies and levels. In r²SCAN+rVV10, 25 bond lengths of adatoms on metals, Si and Ge were off by a mean 1.3% (0.03 Å), and the commonest site was right in all 30 layers, though for I on Ni(100) the lowest structure was a rebuilt one, and not the measured overlayer. It overbound H, O, Cl and I on metals by a mean 12% of the bond to the free atom (0.41 eV in 14 cases, against a mark of 8%), and by 28% in the four with a halogen. On those 14, rev-vdW-DF2 erred by 12% and RPBE by 5%. They take the lowest calculated coverage, which can be below the measured one. In r²SCAN+rVV10, eight changes of a work function, ionisation energy or electron affinity were off by a mean 38% (0.51 eV, against a mark of 25%), and 11 of 12 measured signs were right. The largest error was 87% (2.6 eV), for O on diamond, where the search found a rebuilt layer that the real surface needn't have. Against nine measured enthalpies of reactions among main-group gases, the bare electronic energies were off by a mean 2% (0.16 eV) in r²SCAN+rVV10, 8% in RPBE, 5% in rev-vdW-DF2 and 2% in HSE06. Against four of tungsten's fluorides, which also lack spin–orbit coupling, r²SCAN+rVV10 overbound by a mean 7% (0.9 eV). Removal energies haven't been checked against measurements, and aren't etch rates. They can jump by several eV between coverages, with how well the hole heals. Of about 1,600 whose remaining atoms another calculation also reached, a fifth were over 10% lower with the rest in its lowest known form. RPBE's removal energies can be far below the others'. In one test each on Si, TiN and HfO₂, relaxing the slabs in RPBE at its own volume raised them by 1, 5 and 19% (up to 0.65 eV), which closed under a fifth of that difference. A second search, twice as hard and from another seed, ended over 0.05 eV a cell above or below the first in 3 of 78 plain overlayers, and in 33 of 76 rebuilt layers. Those 33 differed by a median 3% of the mean reaction energy (0.04 eV), and four by over 10%. On the same structures and one k-point, VASP differed from our DFT code by a mean 0.7% in both 173 reaction energies (0.01 eV) and 100 removal energies (0.03 eV).", "doubts": ["Some of these results are doubtful; see the notes after them."], "lowest_structure_in_r²SCAN+rVV10": "The added atoms lie on the surface, and break none of its back bonds.", "reaction_energies_eV (negative is downhill)": [{"reaction": "1/2 Cl₂(g) → Cl(surface)", "mean_from_the_starting_surface": {"r²SCAN+rVV10": -3.97, "RPBE": -3.3, "rev-vdW-DF2": -3.77}, "methods_on_its_sign": "they agree", "mean_from_1_to_3_in_the_cell": {"r²SCAN+rVV10": -3.97, "RPBE": -3.3, "rev-vdW-DF2": -3.78}}, {"reaction": "Cl(g) → Cl(surface)", "mean_from_the_starting_surface": {"r²SCAN+rVV10": -5.28, "RPBE": -4.59, "rev-vdW-DF2": -5.18}, "methods_on_its_sign": "they agree"}, {"reaction": "HCl(g) → Cl(surface) + 1/2 H₂(g)", "mean_from_the_starting_surface": {"r²SCAN+rVV10": -3.01, "RPBE": -2.39, "rev-vdW-DF2": -2.91}, "methods_on_its_sign": "they agree"}], "taking_off_an_atom": {"about": "The energy to take one atom of the surface into the gas, alone or with ligands from within 5 Å. PET-MAD-S ranked up to 12 unlike atoms that have enough within that reach, mostly with only their own and the nearest others, and DFT relaxed what the easiest of those left behind. That had no further search, so each value is an upper bound on its reaction's energy in this cell. A lone atom was taken from a modified site. Bonds and moves are net changes, since a like atom can drop into the hole. Only these products were tried.", "from_this_surface": [{"leaves_as": "Ti(g)", "its_unpaired_electrons_in_r²SCAN+rVV10": 4, "energy_eV": {"r²SCAN+rVV10": 6.09, "RPBE": 5.69, "rev-vdW-DF2": 6.37}, "methods_on_the_sign": "they agree", "bonds_cut": {"Ti–Ti": 9, "Ti–Cl": 1}, "net_bonds_gained_by_the_rest": {"Ti–Cl": 1}, "atoms_tried": 1, "largest_move_of_the_rest_Å": 1.4}], "from_the_starting_surface": [{"leaves_as": "Ti(g)", "its_unpaired_electrons_in_r²SCAN+rVV10": 4, "energy_eV": {"r²SCAN+rVV10": 6.17, "RPBE": 5.7, "rev-vdW-DF2": 6.24}, "methods_on_the_sign": "they agree", "bonds_cut": {"Ti–Ti": 9}, "atoms_tried": 1, "largest_move_of_the_rest_Å": 0.1, "doubts": ["Some of these results are doubtful; see the notes after them."], "notes_on_the_results": {"doubts": ["It's magnetic in r²SCAN+rVV10 (41.6 μB over all atoms) but hardly or not at all in rev-vdW-DF2, so that may be r²SCAN's known excess of magnetism.", "In RPBE the program warned of: unconfirmed state.", "In rev-vdW-DF2 the program warned of: unconfirmed state."]}}]}, "the_modified_layer": {"about": "All in r²SCAN+rVV10, as means over each group. For the surface's own atoms, two numbers are the values before and after the modification. Bonds are judged by distance. A back bond joins two of the starting surface's atoms, other than H and terminal groups, and counts as broken once it's 25% longer or another atom has gone into it. ICOHP (more negative for a stronger covalent bond, and not a bond energy) and the bond order ICOBI come from our DFT code's own, still provisional projection, and compare only between bonds of the same elements. Bader's charges are left out where their basins are in doubt. Löwdin's depend on the projection, and show only trends.", "added_atoms": [{"atoms": "3 Cl, bonded to 3 Ti, in an fcc hollow", "height_over_those_Å": 1.79, "Löwdin_charge_e": -0.32, "Cl–Ti": {"length_Å": 2.493, "ICOHP_eV": -2.07, "ICOBI": 0.31}}], "lowest_and_highest_added_atom_over_the_starting_top_Å": [1.81, 1.81], "mean_distance_to_the_nearest_like_added_atom_Å": {"Cl": 5.86}, "the_surface's_atoms": [{"atoms": "9 Ti, bonded to 1 Cl of the added atoms", "rise_Å": 0.02, "change_of_Löwdin_charge_e": 0.08, "size_of_the_Hirshfeld_moment_μB": [1.35, 0.92], "back_bonds_an_atom": {"before": 9.0, "kept": 9.0}, "kept_back_bonds": {"to": "Ti", "length_Å": [2.878, 2.887], "ICOHP_eV": [-1.28, -1.22], "ICOBI": [0.433, 0.409]}}], "broken_back_bonds_in_the_cell": 0, "the_cell's_net_and_summed_absolute_moments_μB": {"before": [30.19, 42.5], "after": [26.51, 36.9], "note": "20.5 of that last sum lies on the held atoms at the slab's back, and not in the modified layer."}}, "levels_eV": {"work_function_before_and_after": {"r²SCAN+rVV10": [4.11, 4.09], "RPBE": [4.09, 3.98], "rev-vdW-DF2": [4.6, 4.33]}, "its_change": {"r²SCAN+rVV10": -0.02, "RPBE": -0.11, "rev-vdW-DF2": -0.27}}, "other_structures": {"others_that_r²SCAN+rVV10_relaxed_to_within_0.01_to_0.2_eV_a_cell": 6, "some_with_other_sites_or_bonds (which needn't be the next lowest)": [{"r²SCAN+rVV10_energy_above_this_one_eV_a_cell": 0.27, "added_atoms": "2 Cl bonded to 3 Ti, in an hcp hollow; 1 Cl bonded to 3 Ti, in an fcc hollow. Broken bonds of the surface's own: 0."}, {"r²SCAN+rVV10_energy_above_this_one_eV_a_cell": 0.64, "added_atoms": "3 Cl bonded to 3 Ti. Broken bonds of the surface's own: 20. New ones: 19."}]}, "structure": {"about": "Relaxed in r²SCAN+rVV10, in Cartesian Å, and without its 36 deepest atoms.", "cell": [[10.141, 0.0, 0.0], [-5.071, 8.783, 0.0], [0.0, 0.0, 29.0]], "added": ["Cl -2.54 7.32 13.07", "Cl 2.54 4.39 13.07", "Cl 7.61 1.46 13.07"], "others": ["Ti 3.40 8.74 11.28", "Ti 3.40 5.89 11.28", "Ti 3.40 2.89 11.28", "Ti 3.40 0.04 11.28", "Ti -1.67 5.82 11.28", "Ti -1.67 2.97 11.28", "Ti 5.87 1.46 11.28", "Ti 0.80 4.39 11.28", "Ti 5.87 7.32 11.28", "Ti 5.92 4.39 11.15", "Ti 0.85 7.32 11.15", "Ti 0.85 1.46 11.15", "Ti 1.70 2.95 9.04", "Ti 6.77 0.02 9.04", "Ti -3.37 5.87 9.04", "Ti -0.87 7.32 9.04", "Ti -3.37 8.76 9.04", "Ti 1.70 5.84 9.04", "Ti 4.20 4.39 9.04", "Ti 6.77 2.91 9.04", "Ti 9.27 1.46 9.04", "Ti -0.84 4.39 9.03", "Ti 4.23 1.46 9.03", "Ti 4.23 7.32 9.03"]}, "notes_on_the_results": {"doubts": ["It's magnetic in r²SCAN+rVV10 (36.9 μB over all atoms) but hardly or not at all in rev-vdW-DF2, so that may be r²SCAN's known excess of magnetism.", "In rev-vdW-DF2 the program warned of: unconfirmed state.", "Of the starting surface: It's magnetic in r²SCAN+rVV10 (42.5 μB over all atoms) but hardly or not at all in rev-vdW-DF2, so that may be r²SCAN's known excess of magnetism.", "Of the starting surface: In RPBE the program warned of: unconfirmed state.", "Of the starting surface: In rev-vdW-DF2 the program warned of: unconfirmed state."]}, "run_times": ["r²SCAN+rVV10 relaxation of the starting surface in our DFT code, with other functionals' single points (60 atoms): 4,420 s on 32 vCPUs (AMD EPYC).", "r²SCAN+rVV10 relaxations of a gas in our DFT code, with other functionals' single points, 5 runs (1 to 2 atoms): 29 to 350 s each on 8 vCPUs (AMD EPYC).", "relaxations with the treatment undone, on the learned potential PET-MAD-S (1.6): 19 s on 32 vCPUs (AMD EPYC).", "r²SCAN+rVV10 relaxations of the surfaces that products leave behind, in our DFT code, with other functionals' single points, 2 runs (59 to 62 atoms): 3,594 to 4,651 s each on 32 vCPUs (AMD EPYC).", "basin hopping on the learned potentials PET-MAD-XS and PET-MAD-S (1.6), 2 runs (63 atoms): 645 to 745 s each on 16 vCPUs (AMD EPYC).", "r²SCAN+rVV10 relaxations of a coverage's candidates in our DFT code, with other functionals' single points, 2 runs (63 atoms): 9,703 to 22,284 s each on 32 vCPUs (Intel Xeon)."]}